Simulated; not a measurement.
{"formula": "Zr5Sn3", "space_group": "P6_3/mcm", "property": "shifts of the vibrations at Γ with pressure", "method": {"name": "harmonic modes at Γ, from force constants by perturbation theory in r²SCAN, in cells with 2% less and more volume, with the shape and atoms relaxed", "program": "The DFT code, with our own scripts for the modes and their slopes", "known_error": "In our only test on a metal, Sb, the slope was nearly twice the measured one, while in 14 insulators without moments, half of 62 measured slopes, all under 10 cm⁻¹ per GPa, were met within 0.4."}, "notes": ["A Grüneisen parameter is −d ln ν/d ln V, and a slope is that times the frequency over the bulk modulus, both at zero pressure and 0 K.", "In our tests, two codes' Grüneisen parameters differed by up to 0.15 for lines above 170 cm⁻¹, and mostly by up to 0.4 for those from 90 to 150, and none under 90 was compared. For a line near 90 cm⁻¹ that pressure softens fast, they were −5.9 and −4.4.", "In our tests on 20 non-magnetic metals in r²SCAN, 1.5 times the k-points along each axis changed the highest line's Grüneisen parameter by 3% or less in 18, and by 10 and 14% in the other two.", "The k-points can move a metal's low modes far: in our tests a denser mesh raised one by half in one metal, and made a large imaginary one real in another.", "The values leave out spin–orbit coupling."], "caution": "Some of these results are doubtful; see the notes after them.", "structure": {"cell": {"a": 8.521, "c": 5.795}, "sites": [["Zr", "4d", "1/3", "2/3", 0], ["Zr", "6g", 0.2484, 0, 0.25], ["Sn", "6g", 0.6089, 0, 0.25]], "relaxed_in": "r²SCAN", "starting_structure": "a calculated one from the Materials Project"}, "values": {"highest_mode_slope_cm-1_per_GPa": 3.9, "highest_mode_gruneisen_parameter": 1.57, "least_gruneisen_parameter_of_modes_from_50_cm-1": 0.8, "modes": [{"frequency_cm-1": 71, "symmetry": "E1g", "allowed_in": "Raman", "gruneisen_parameter": 0.8, "slope_cm-1_per_GPa": 0.5, "kinetic_energy_and_motion": "Sn 53%, Zr 47%"}, {"frequency_cm-1": 80, "symmetry": "E2u", "allowed_in": "neither Raman nor infrared", "gruneisen_parameter": 2.0, "slope_cm-1_per_GPa": 1.4, "kinetic_energy_and_motion": "Zr 51%, Sn 49%"}, {"frequency_cm-1": 91, "symmetry": "B1u", "allowed_in": "neither Raman nor infrared", "gruneisen_parameter": 2.1, "slope_cm-1_per_GPa": 1.7, "kinetic_energy_and_motion": "Zr 62%, Sn 38%"}, {"frequency_cm-1": 96, "symmetry": "E2g", "allowed_in": "Raman", "gruneisen_parameter": 1.2, "slope_cm-1_per_GPa": 1.0, "kinetic_energy_and_motion": "Sn 53%, Zr 47%"}, {"frequency_cm-1": 97, "symmetry": "B2g", "allowed_in": "neither Raman nor infrared", "gruneisen_parameter": 2.2, "slope_cm-1_per_GPa": 2.0, "kinetic_energy_and_motion": "Zr 60%, Sn 40%"}, {"frequency_cm-1": 108, "symmetry": "A1g", "allowed_in": "Raman", "gruneisen_parameter": 2.1, "slope_cm-1_per_GPa": 2.1, "kinetic_energy_and_motion": "Zr 61%, Sn 39%"}, {"frequency_cm-1": 117, "symmetry": "E1u", "allowed_in": "infrared", "gruneisen_parameter": 1.1, "slope_cm-1_per_GPa": 1.1, "kinetic_energy_and_motion": "Zr 53%, Sn 47%"}, {"frequency_cm-1": 118, "symmetry": "E2g", "allowed_in": "Raman", "gruneisen_parameter": 1.1, "slope_cm-1_per_GPa": 1.1, "kinetic_energy_and_motion": "Zr 85%, Sn 15%"}, {"frequency_cm-1": 119, "symmetry": "A2g", "allowed_in": "neither Raman nor infrared", "gruneisen_parameter": 1.4, "slope_cm-1_per_GPa": 1.5, "kinetic_energy_and_motion": "Sn 64%, Zr 36%"}, {"frequency_cm-1": 132, "symmetry": "B2u", "allowed_in": "neither Raman nor infrared", "gruneisen_parameter": 1.7, "slope_cm-1_per_GPa": 2.0, "kinetic_energy_and_motion": "Sn 57%, Zr 43%"}, {"frequency_cm-1": 139, "symmetry": "E1u", "allowed_in": "infrared", "gruneisen_parameter": 1.6, "slope_cm-1_per_GPa": 2.0, "kinetic_energy_and_motion": "Zr 77%, Sn 23%"}, {"frequency_cm-1": 140, "symmetry": "A2u", "allowed_in": "infrared", "gruneisen_parameter": 1.3, "slope_cm-1_per_GPa": 1.6, "kinetic_energy_and_motion": "Zr 88%"}, {"frequency_cm-1": 143, "symmetry": "B1g", "allowed_in": "neither Raman nor infrared", "gruneisen_parameter": 1.4, "slope_cm-1_per_GPa": 1.8, "kinetic_energy_and_motion": "Zr 100%"}, {"frequency_cm-1": 144, "symmetry": "E2g", "allowed_in": "Raman", "gruneisen_parameter": 1.6, "slope_cm-1_per_GPa": 2.1, "kinetic_energy_and_motion": "Sn 50%, Zr 50%"}, {"frequency_cm-1": 147, "symmetry": "E1g", "allowed_in": "Raman", "gruneisen_parameter": 1.4, "slope_cm-1_per_GPa": 1.9, "kinetic_energy_and_motion": "Zr 81%, Sn 19%"}, {"frequency_cm-1": 152, "symmetry": "E2u", "allowed_in": "neither Raman nor infrared", "gruneisen_parameter": 1.9, "slope_cm-1_per_GPa": 2.6, "kinetic_energy_and_motion": "Zr 53%, Sn 47%"}, {"frequency_cm-1": 161, "symmetry": "A2u", "allowed_in": "infrared", "gruneisen_parameter": 1.6, "slope_cm-1_per_GPa": 2.4, "kinetic_energy_and_motion": "Zr 55%, Sn 45%"}, {"frequency_cm-1": 162, "symmetry": "B2g", "allowed_in": "neither Raman nor infrared", "gruneisen_parameter": 1.9, "slope_cm-1_per_GPa": 2.9, "kinetic_energy_and_motion": "Sn 60%, Zr 40%"}, {"frequency_cm-1": 172, "symmetry": "B1u", "allowed_in": "neither Raman nor infrared", "gruneisen_parameter": 1.48, "slope_cm-1_per_GPa": 2.3, "kinetic_energy_and_motion": "Sn 61%, Zr 39%"}, {"frequency_cm-1": 174, "symmetry": "A1g", "allowed_in": "Raman", "gruneisen_parameter": 1.56, "slope_cm-1_per_GPa": 2.5, "kinetic_energy_and_motion": "Sn 61%, Zr 39%"}, {"frequency_cm-1": 185, "symmetry": "E2u", "allowed_in": "neither Raman nor infrared", "gruneisen_parameter": 1.54, "slope_cm-1_per_GPa": 2.6, "kinetic_energy_and_motion": "Zr 96%"}, {"frequency_cm-1": 197, "symmetry": "E2g", "allowed_in": "Raman", "gruneisen_parameter": 1.66, "slope_cm-1_per_GPa": 3.0, "kinetic_energy_and_motion": "Zr 54%, Sn 46%"}, {"frequency_cm-1": 203, "symmetry": "E1g", "allowed_in": "Raman", "gruneisen_parameter": 1.57, "slope_cm-1_per_GPa": 2.9, "kinetic_energy_and_motion": "Zr 72%, Sn 28%"}, {"frequency_cm-1": 205, "symmetry": "E1u", "allowed_in": "infrared", "gruneisen_parameter": 1.67, "slope_cm-1_per_GPa": 3.1, "kinetic_energy_and_motion": "Zr 68%, Sn 32%"}, {"frequency_cm-1": 212, "symmetry": "A2g", "allowed_in": "neither Raman nor infrared", "gruneisen_parameter": 1.41, "slope_cm-1_per_GPa": 2.7, "kinetic_energy_and_motion": "Zr 75%, Sn 25%"}, {"frequency_cm-1": 214, "symmetry": "B2u", "allowed_in": "neither Raman nor infrared", "gruneisen_parameter": 1.58, "slope_cm-1_per_GPa": 3.1, "kinetic_energy_and_motion": "Zr 57%, Sn 43%"}, {"frequency_cm-1": 216, "symmetry": "E1u", "allowed_in": "infrared", "gruneisen_parameter": 1.72, "slope_cm-1_per_GPa": 3.4, "kinetic_energy_and_motion": "Sn 54%, Zr 46%"}, {"frequency_cm-1": 219, "symmetry": "E2g", "allowed_in": "Raman", "gruneisen_parameter": 1.56, "slope_cm-1_per_GPa": 3.1, "kinetic_energy_and_motion": "Zr 65%, Sn 35%"}, {"frequency_cm-1": 262, "symmetry": "B1u", "allowed_in": "neither Raman nor infrared", "gruneisen_parameter": 1.47, "slope_cm-1_per_GPa": 3.5, "kinetic_energy_and_motion": "Zr 99%"}, {"frequency_cm-1": 272, "symmetry": "A2g", "allowed_in": "neither Raman nor infrared", "gruneisen_parameter": 1.57, "slope_cm-1_per_GPa": 3.9, "kinetic_energy_and_motion": "Zr 88%"}], "bulk_modulus_GPa": 110, "percent_change_of_axes_for_1_percent_of_volume": {"a": 0.31, "c": 0.39}}, "ground_state": {"method": "r²SCAN", "program": "dft", "energy_above_hull_meV_per_atom": 0, "magnetic_order": "none"}, "notes_on_the_results": {"notes": ["If it's really a metal, free electrons largely hide the infrared lines.", "A separate calculation of its harmonic spectrum, by frozen waves, found no imaginary mode at its own wavevectors."]}, "run_times": {"this_property": ["r²SCAN relaxation in a fixed cell, 5 runs (16 atoms, 324 k-points): from 11 s (1 step) to 28 s (4 steps) on 16 vCPUs, summing to 90 s.", "r²SCAN DFPT Γ-point phonons with their ground state, 3 runs (16 atoms, 324 k-points): 19 to 22 min each on 16 vCPUs (AMD EPYC), summing to 60 min.", "Together these used 17 vCPU-hours."]}}